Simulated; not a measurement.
{"formula": "Zr5Sb3", "space_group": "Pnma", "property": "Bader charges", "method": {"name": "r²SCAN, with Bader's analysis of the density", "program": "our DFT code", "known_error": "In our tests on over 100 crystals, our DFT code's and VASP's mean charges of an element differed by 0.01 e in the median, and by about 0.3 e at most, in perchlorates, where our DFT code's match a calculation with all the electrons."}, "notes": ["Sites are numbered by element in the order of the structure's list, and are given only where an element's atoms differ by 0.05 e or more.", "A Bader charge is not an oxidation state: in a salt it's usually smaller, and in an alloy it also counts how the atoms share the space.", "Our own script averages the atoms' charges, and gives any maximum of the density on a bond between two like atoms of a non-metal or metalloid to those atoms.", "Electrons between the atoms, as in an electride, count as an atom's unless the density has a maximum there.", "The values leave out spin–orbit coupling."], "values": {"mean_charges_e": {"Zr": 1.03, "Sb": -1.71}, "charges_of_unlike_sites_e": {"Zr1": 0.91, "Zr2": 1.21, "Zr3": 1.06, "Zr4": 0.98, "Sb1": -1.8, "Sb2": -1.67}, "mean_basin_volumes_Å3": {"Zr": 17.8, "Sb": 31.2}}, "structure": {"cell": {"a": 10.848, "b": 8.837, "c": 7.609}, "sites": [["Zr", "4c", 0.0037, 0.25, 0.0276], ["Zr", "4c", 0.2342, 0.25, 0.3187], ["Zr", "4c", 0.2892, 0.25, 0.8297], ["Zr", "8d", 0.0539, 0.0558, 0.6996], ["Sb", "4c", 0.4761, 0.25, 0.0893], ["Sb", "8d", 0.1779, 0.5084, 0.0664]], "relaxed_in": "r²SCAN", "starting_structure": "a calculated one from the Materials Project"}, "ground_state": {"method": "r²SCAN", "program": "our DFT code", "energy_above_hull_meV_per_atom": 12, "magnetic_order": "none"}, "run_times": {"this_property": ["Our DFT code, r²SCAN single point with Bader charges (32 atoms, 120 k-points): 51 s on 16 vCPUs (AMD EPYC)."]}}